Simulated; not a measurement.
{"formula": "CoSb2O6", "space_group": "P4_2/mnm", "property": "dielectric response", "method": {"name": "r²SCAN+U (U = 2.3 eV on Co) finite displacements for the vibrations and the Born charges, by forces and Berry phases, and HSE06 perturbation theory for the electronic permittivity, at 0 K, in its magnetic order and averaged over that order's domains", "program": "dft", "known_error": "In our tests of this method on magnetic insulators in which HSE06 gave a value, most of them with a U, the electronic permittivity was typically 5% from the measured one (12 crystals, whose mean errors reached 10%), and the static one typically 7% (15, many measured at room temperature, whose mean errors reached 21%)."}, "notes": ["Perturbation theory here doesn't take r²SCAN with spin, so the electronic permittivity is HSE06's, on the same structure.", "The indices and the reflectance, at normal incidence, hold well below the gap and above the vibrations, and the polarisability is by Clausius and Mossotti's relation. A single permittivity is a mean over directions, and the single index and the reflectance follow from the mean electronic permittivity. The principal indices are listed lowest first, and the birefringence is their spread.", "Tensors have x along a and y in the plane of a and b, and a Born tensor is that of the atom at its site's listed position, with a row for each direction of the field. An element's sites are numbered in the structure's order.", "The listed frequencies are harmonic, at Γ and transverse, with each degenerate set given once. Stability away from Γ wasn't calculated.", "The values leave out spin–orbit coupling.", "The remaining notes are on the crystal's structure and ground state.", "In our tests on oxides, the gap in r²SCAN with a U missed measured ones by 0.5 eV on average, and was about as often too wide as too narrow.", "r²SCAN+U can choose the wrong magnetic order, or give one to a crystal that really has none."], "caution": "Some of these results are doubtful; see the notes after them.", "structure": {"cell": {"a": 4.671, "c": 9.327}, "sites": [["Co", "2a", 0, 0, 0], ["Sb", "4e", 0, 0, 0.3322], ["O", "4f", 0.3105, 0.3105, 0], ["O", "8j", 0.3011, 0.3011, 0.3266]], "relaxed_in": "r²SCAN+U (U = 2.3 eV on Co)", "starting_structure": "a measured one from the Crystallography Open Database"}, "values": {"static_permittivity": 10.4, "electronic_permittivity": 4.1, "ionic_permittivity": 6.29, "refractive_index": 2.03, "principal_refractive_indices": [1.991, 1.991, 2.093], "birefringence": 0.102, "reflectance_below_the_gap": 0.115, "electronic_polarisability_Å3_per_formula_unit": 12.3, "static_permittivity_tensor": [[11.1, 0, 0], [0, 11.1, 0], [0, 0, 9.0]], "electronic_permittivity_tensor": [[3.96, 0, 0], [0, 3.96, 0], [0, 0, 4.38]], "born_charges_e": [{"site": "Co", "mean": 2.2, "tensor": [[2.18, 0.36, 0], [0.36, 2.18, 0], [0, 0, 2.24]]}, {"site": "Sb", "mean": 4.96, "tensor": [[4.86, 0.53, 0], [0.53, 4.86, 0], [0, 0, 5.17]]}, {"site": "O1", "mean": -1.96, "tensor": [[-1.73, -0.46, 0], [-0.46, -1.73, 0], [0, 0, -2.43]]}, {"site": "O2", "mean": -2.05, "tensor": [[-2.11, -0.81, 0.26], [-0.81, -2.11, 0.26], [0.18, 0.18, -1.93]]}], "infrared_active_frequencies_cm-1": [145, 213, 261, 275, 290, 312, 467, 491, 561, 603, 654, 776], "permittivity_that_each_adds": [0.07, 0.32, 2.13, 0.26, 0.0, 0.85, 1.42, 0.06, 0.32, 0.1, 0.75, 0.02], "other_optical_frequencies_cm-1": [108, 116, 179, 187, 230, 248, 250, 270, 279, 310, 313, 381, 396, 450, 508, 516, 547, 592, 642, 648, 653, 674, 700, 710, 793], "highest_polar_longitudinal_frequency_cm-1": 789}, "ground_state": {"method": "r²SCAN+U", "program": "dft", "energy_above_hull_meV_per_atom": 0, "magnetic_order": "antiferromagnetic"}, "notes_on_the_results": {"notes": ["Of the 6.29 that the ions add to the mean permittivity, 2.13 comes from the vibration at 261 cm⁻¹ (kinetic energy 66% O, 23% Sb and 12% Co), 1.42 from that at 467 cm⁻¹ (77% O and 19% Sb) and 0.85 from that at 312 cm⁻¹ (46% O, 43% Sb and 11% Co). The lowest vibration that adds 0.1 or more is at 213 cm⁻¹ (79% Co and 13% Sb), and adds 0.32. The polar vibrations' mean frequency, weighted by what each adds and taken over inverse squares, is 321 cm⁻¹. That leaves out those under 213 cm⁻¹, which together add only 0.07.", "The lowest optical vibration's kinetic energy is 87% Sb and 13% O, and the highest one's 97% O.", "Where the gap without exact exchange is narrow or closed, as it is here, HSE06's electronic permittivity can be far off.", "The structure's symmetry forbids piezoelectricity.", "For comparison, the crystal was relaxed again and calculated wholly in PBEsol, with a U of 3.32 eV on Co. Its volume there is 0.4% larger. That gives a mean electronic permittivity of 5.14 and a static one of 12.1, with the lowest vibration at 103 cm⁻¹. That relaxation, and any run in PBEsol with phonons or Berry phases, count in this record's times, but not in its values."]}, "run_times": {"this_property": ["r²SCAN+U finite-difference Γ-point phonons with their ground state (36 atoms, 72 k-points, spin-polarised): 93 min on 16 vCPUs (AMD EPYC).", "r²SCAN+U single point with Berry-phase polarisation, 31 runs (36 atoms, 128 k-points, spin-polarised): 4.2 to 9.3 min each on 16 vCPUs, summing to 3.6 h.", "HSE06 single point (36 atoms, 24 k-points, spin-polarised): 14 min on 16 vCPUs (AMD EPYC).", "HSE06 DFPT permittivity and Born charges with their ground state (36 atoms, 24 k-points, spin-polarised): 65 min on 32 vCPUs (AMD EPYC).", "PBEsol+U single point, 2 runs (36 atoms, 24 k-points, spin-polarised): 34 to 46 s each on 4 vCPUs (AMD EPYC).", "PBEsol+U single point, 2 runs (36 atoms, spin-polarised): 28 s (90 k-points) and 31 s (96 k-points) on 16 vCPUs (AMD EPYC).", "PBEsol+U search for the lowest filling of the orbitals (36 atoms, 12 k-points, spin-polarised, light settings): 79 s on 4 vCPUs (AMD EPYC).", "PBEsol+U relaxation (36 atoms, 54 k-points, spin-polarised, 6 steps): 32 s on 16 vCPUs (AMD EPYC).", "PBEsol+U single point with band energies, 2 runs (36 atoms, 90 k-points, spin-polarised): 28 s (bands at 4 k-points) and 58 s (bands at 61 k-points) on 16 vCPUs (AMD EPYC).", "PBEsol+U DFPT Γ-point phonons, permittivity and Born charges with their ground state (36 atoms, 90 k-points, 360-point k-mesh for the field's response in a reduced basis, spin-polarised): 1.8 h on 32 vCPUs (AMD EPYC).", "Together these used 179 vCPU-hours."]}}